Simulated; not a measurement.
{"formula": "Rb3(CO3)F", "space_group": "R-3c", "property": "infrared spectrum", "method": {"name": "r²SCAN, from the harmonic vibrations at Γ and the Born charges", "program": "dft", "known_error": "In our tests of r²SCAN on 200 measured infrared and Raman lines of 41 crystals, half of the frequencies were within 1.6% and nine in ten within 7%, soft ones worst, but no intensity was compared with a measurement."}, "notes": ["By symmetry, the optical modes are 2A1g + 7Eg, seen in Raman spectra alone; 5A2u + 8Eu, seen in infrared spectra alone; and 3A1u + 5A2g, seen in neither.", "Only a few kinds of bond are examined in naming a mode's motion, so it may also stretch others.", "The lines are at their harmonic, transverse frequencies. Stability away from Γ wasn't calculated. Intensities are areas, averaged over directions and for a mole of the formula as it's written. A relative one has the largest as 100, and is null where symmetry forbids the line. Brackets give the direction of the field that is absorbed. Only the main shares of the kinetic energy are given.", "The remaining notes are on the crystal's structure and ground state.", "The gap in r²SCAN is typically 20 to 30% too narrow, by our tests."], "values": {"infrared_active_lines": 13, "strongest_line_cm-1": 1373, "its_intensity_km_per_mol": 2558, "total_intensity_km_per_mol": 3301, "highest_polar_longitudinal_frequency_cm-1": 1439, "lines": [{"frequency_cm-1": 43, "symmetry": "Eg", "relative_intensity": null, "raman_active": true, "kinetic_energy": "Rb 97%"}, {"frequency_cm-1": 50, "symmetry": "Eu (⊥ c)", "relative_intensity": 0, "raman_active": false, "kinetic_energy": "Rb 95%"}, {"frequency_cm-1": 69, "symmetry": "A1g", "relative_intensity": null, "raman_active": true, "kinetic_energy": "Rb 100%"}, {"frequency_cm-1": 74, "symmetry": "A2u (∥ c)", "relative_intensity": 0, "raman_active": false, "kinetic_energy": "Rb 83%"}, {"frequency_cm-1": 81, "symmetry": "A2g", "relative_intensity": null, "raman_active": false, "kinetic_energy": "Rb 99%"}, {"frequency_cm-1": 86, "symmetry": "Eg", "relative_intensity": null, "raman_active": true, "kinetic_energy": "Rb 77%, O 18%"}, {"frequency_cm-1": 87, "symmetry": "A1u", "relative_intensity": null, "raman_active": false, "kinetic_energy": "Rb 100%"}, {"frequency_cm-1": 95, "symmetry": "Eu (⊥ c)", "relative_intensity": 0, "raman_active": false, "kinetic_energy": "O 52%, Rb 42%"}, {"frequency_cm-1": 96, "symmetry": "A2u (∥ c)", "relative_intensity": 4, "raman_active": false, "kinetic_energy": "O 67%, Rb 16%, C 16%", "motion": "shifts CO₃ groups"}, {"frequency_cm-1": 99, "symmetry": "Eg", "relative_intensity": null, "raman_active": true, "kinetic_energy": "Rb 96%"}, {"frequency_cm-1": 104, "symmetry": "Eu (⊥ c)", "relative_intensity": 0, "raman_active": false, "kinetic_energy": "Rb 47%, O 43%"}, {"frequency_cm-1": 119, "symmetry": "A2g", "relative_intensity": null, "raman_active": false, "kinetic_energy": "O 80%, C 19%", "motion": "shifts CO₃ groups"}, {"frequency_cm-1": 132, "symmetry": "Eg", "relative_intensity": null, "raman_active": true, "kinetic_energy": "O 66%, Rb 25%"}, {"frequency_cm-1": 136, "symmetry": "Eu (⊥ c)", "relative_intensity": 11, "raman_active": false, "kinetic_energy": "O 64%, Rb 23%", "motion": "shifts CO₃ groups"}, {"frequency_cm-1": 140, "symmetry": "Eg", "relative_intensity": null, "raman_active": true, "kinetic_energy": "O 90%", "motion": "turns CO₃ groups"}, {"frequency_cm-1": 147, "symmetry": "A2g", "relative_intensity": null, "raman_active": false, "kinetic_energy": "Rb 96%"}, {"frequency_cm-1": 173, "symmetry": "A2u (∥ c)", "relative_intensity": 0, "raman_active": false, "kinetic_energy": "O 92%", "motion": "turns CO₃ groups"}, {"frequency_cm-1": 178, "symmetry": "A2g", "relative_intensity": null, "raman_active": false, "kinetic_energy": "O 96%", "motion": "turns CO₃ groups"}, {"frequency_cm-1": 192, "symmetry": "A2u (∥ c)", "relative_intensity": 3, "raman_active": false, "kinetic_energy": "F 73%, Rb 22%"}, {"frequency_cm-1": 208, "symmetry": "A1u", "relative_intensity": null, "raman_active": false, "kinetic_energy": "F 100%"}, {"frequency_cm-1": 221, "symmetry": "Eu (⊥ c)", "relative_intensity": 6, "raman_active": false, "kinetic_energy": "F 84%, Rb 16%"}, {"frequency_cm-1": 246, "symmetry": "Eu (⊥ c)", "relative_intensity": 0, "raman_active": false, "kinetic_energy": "F 96%"}, {"frequency_cm-1": 678, "symmetry": "Eg", "relative_intensity": null, "raman_active": true, "kinetic_energy": "O 93%", "motion": "bends CO₃ groups"}, {"frequency_cm-1": 680, "symmetry": "Eu (⊥ c)", "relative_intensity": 0, "raman_active": false, "kinetic_energy": "O 93%", "motion": "bends CO₃ groups"}, {"frequency_cm-1": 866, "symmetry": "A2g", "relative_intensity": null, "raman_active": false, "kinetic_energy": "C 80%, O 20%", "motion": "bends CO₃ groups"}, {"frequency_cm-1": 866, "symmetry": "A2u (∥ c)", "relative_intensity": 0, "raman_active": false, "kinetic_energy": "C 80%, O 20%", "motion": "bends CO₃ groups"}, {"frequency_cm-1": 1042, "symmetry": "A1g", "relative_intensity": null, "raman_active": true, "kinetic_energy": "O 100%", "motion": "stretches C–O symmetrically"}, {"frequency_cm-1": 1042, "symmetry": "A1u", "relative_intensity": null, "raman_active": false, "kinetic_energy": "O 100%", "motion": "stretches C–O symmetrically"}, {"frequency_cm-1": 1373, "symmetry": "Eu (⊥ c)", "relative_intensity": 100, "raman_active": false, "kinetic_energy": "C 74%, O 26%", "motion": "stretches C–O antisymmetrically"}, {"frequency_cm-1": 1396, "symmetry": "Eg", "relative_intensity": null, "raman_active": true, "kinetic_energy": "C 73%, O 27%", "motion": "stretches C–O antisymmetrically"}]}, "structure": {"cell": {"a": 7.809, "c": 17.018}, "sites": [["Rb", "18e", 0.4283, 0, 0.25], ["C", "6a", 0, 0, 0.25], ["O", "18e", 0.8339, 0, 0.25], ["F", "6b", 0, 0, 0]], "relaxed_in": "r²SCAN", "starting_structure": "a measured one from the Crystallography Open Database"}, "ground_state": {"method": "r²SCAN", "program": "dft", "energy_above_hull_meV_per_atom": 6, "magnetic_order": "none"}, "notes_on_the_results": {"notes": ["The Born charges, as means over directions and each element's atoms, are 1.23 for Rb, 1.99 for C, −1.48 for O and −1.23 for F. A line's dipole needn't follow from the mean Born charges, since their principal values run from 0.00 to 2.99 for C and from −2.43 to −0.81 for O."]}, "run_times": {"this_property": ["r²SCAN DFPT Γ-point phonons, permittivity and Born charges with their ground state (16 atoms, 50 k-points, further k-points of its own for the field's response): 37 s on 16 vCPUs (AMD EPYC)."]}}